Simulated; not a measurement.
{"formula": "ScNpMoO6", "space_group": "P4_2nm", "property": "relaxed structure and formation energy", "method": {"name": "r²SCAN", "program": "dft", "known_error": "On compounds of Pa to Cm in our tests, with or without rVV10, it missed over 50 measured formation enthalpies by 0.07 to 0.08 eV per atom and 147 volumes by 2.2% on average."}, "notes": ["A learned potential took the relaxation's first steps, and DFT finished it. No distortion of lower symmetry was looked for, except any that an order of spins or orbitals brings, so the crystal may be unstable against one.", "The values with spin–orbit coupling rest on a further run, with no atom moved and the spins started along c. All the others leave it out. With Pa to Cm we haven't tested the coupling's effect on the formation energy against measurement, and it can differ much between functionals and between programs.", "The hull is built from a list of measured and predicted phases of these elements, in the same method. Most of those were relaxed by a learned potential and then loosely by DFT, which in a few left the potential's cell as it was.", "In our tests the cohesive energies of 22 transition metals missed by 0.4 eV per atom on average, and a compound carries its elements' errors in proportion.", "In our tests the cohesive energies of Th to Cm missed by up to 1 eV per atom.", "A label such as O1 counts that element's sites, in the structure's order.", "Our list of phases has no other structure of this formula, so none was compared.", "A partly filled 5f shell has several states in r²SCAN, and a calculation can end in one that is up to 0.1 eV per atom above the lowest, with another gap and another ranking of the magnetic orders.", "The moments on neptunium are the spins alone, without the orbital moment, which opposes the spin and is usually as large or larger. The real moments on neptunium, and their order, may be quite different, or they may vanish.", "Neptunium has no stable isotope, so this crystal is radioactive.", "r²SCAN can choose the wrong magnetic order, or give one to a crystal that really has none."], "structure": {"cell": {"a": 4.845, "c": 9.84}, "sites": [["Sc", "2a", 0, 0, 0], ["Np", "2a", 0, 0, 0.3378], ["Mo", "2a", 0, 0, 0.6692], ["O", "4c", 0.2194, 0.2194, 0.1627], ["O", "4c", 0.1959, 0.1959, 0.5188], ["O", "4c", 0.1823, 0.1823, 0.8304]], "relaxed_in": "r²SCAN", "before_relaxation": {"source": "a calculated one from the Alexandria database", "space_group": "P4_2nm", "cell": {"a": 4.914, "c": 9.827}, "sites": [["Sc", "2a", 0, 0, 0], ["Np", "2a", 0, 0, 0.3354], ["Mo", "2a", 0, 0, 0.6697], ["O", "4c", 0.1908, 0.1908, 0.1715], ["O", "4c", 0.193, 0.193, 0.4988], ["O", "4c", 0.1971, 0.1971, 0.8366]]}}, "values": {"formation_energy_eV_per_atom": -3.036, "energy_above_hull_meV_per_atom": 99, "cohesive_energy_eV_per_atom": 6.49, "band_gap_eV": 0.64, "gap_is_direct": false, "least_direct_gap_eV": 0.7, "density_g_per_cm3": 6.81, "volume_Å3_per_atom": 12.83, "magnetic_order": "ferromagnetic", "kind_of_order_is_decided_in_this_method": true, "net_moment_μB_per_formula_unit": 4.0, "formation_energy_with_spin_orbit_eV_per_atom": -3.038, "band_gap_with_spin_orbit_eV": 0.55, "dimensions_of_bonding": 3, "is_polar": true, "nearest_neighbours_Å": {"Mo–O": 1.92, "Sc–O": 2.08, "Np–O": 2.18}, "neighbours": {"Sc": "6 O (2 at 2.08, 2 at 2.09 and 2 at 2.20 Å) [ScO₆ octahedron, angles 74 to 100°]", "Np": "6 O (2 at 2.18, 2 at 2.23 and 2 at 2.29 Å) [NpO₆ octahedron, angles 74 to 102°]", "Mo": "6 O (2 at 1.92, 2 at 2.00 and 2 at 2.02 Å) [MoO₆ octahedron, angles 76 to 100°]", "O1": "1 Mo at 1.92 Å, 1 Sc at 2.20 Å and 1 Np at 2.29 Å", "O2": "1 Mo at 2.00 Å, 1 Sc at 2.09 Å and 1 Np at 2.23 Å", "O3": "1 Mo at 2.02 Å, 1 Sc at 2.08 Å and 1 Np at 2.18 Å"}, "shortest_distances_of_other_pairs_Å": {"Sc–Mo": 3.26, "Np–Mo": 3.26, "Sc–Np": 3.32}, "lowest_mixture_of_other_formulas": [{"formula": "NpO2", "space_group": "Fm-3m", "share_of_atoms": 0.333, "formation_energy_eV_per_atom": -3.689, "structure_is_from": "the Materials Project"}, {"formula": "Sc2Mo3O12", "space_group": "Pbcn", "share_of_atoms": 0.315, "formation_energy_eV_per_atom": -2.667, "structure_is_from": "the Materials Project"}, {"formula": "Sc2O3", "space_group": "Ia-3", "share_of_atoms": 0.185, "formation_energy_eV_per_atom": -3.857, "structure_is_from": "the Materials Project"}, {"formula": "MoO2", "space_group": "P2_1/c", "share_of_atoms": 0.167, "formation_energy_eV_per_atom": -2.11, "structure_is_from": "the Materials Project"}], "energy_above_that_mixture_meV_per_atom": 99}, "notes_on_the_results": {"notes": ["Through its 6 O, Sc shares edges with 1 Np and 1 Mo, and corners with 4 Np and 4 Mo. Through its 6 O, Np shares edges with 1 Sc and 1 Mo, and corners with 4 Sc and 4 Mo. Through its 6 O, Mo shares edges with 1 Sc and 1 Np, and corners with 4 Sc and 4 Np.", "The formation energy is relative to hcp Sc (ferromagnetic in r²SCAN, unlike the real metal; the moments lower that metal by about 40 meV per Sc atom), α-Np, bcc Mo and O₂ molecules.", "The band gap is indirect, from a point near k = (0.5, 0.35, 0.5) to a point near k = (0.5, 0.06, 0.5). Both edges of the gap belong to the majority spin. The least direct gap within one spin lies at a point near k = (0.43, 0.13, 0.5). r²SCAN puts the filled 5f levels of neptunium too high and the empty ones too low, so the real gap may be much wider than r²SCAN's, as it was by 1.5 to 2 eV in our tests of three dioxides. Here k is in the reciprocal axes of the conventional cell.", "Spin–orbit coupling changes the gap by at most a third, and on average narrows the direct gaps by under a third of the least one, so the bands are taken not to be inverted by it."]}, "run_times": {"relaxation_and_ground_state": ["The learned potential PET-OMat, first guess at the structure, which DFT may not use (18 atoms): 9 s on 4 vCPUs (AMD EPYC).", "r²SCAN single point, 5 runs (18 atoms): from 50 s (128 k-points, light settings) to 2.5 min (150 k-points, spin-polarised, light settings) on 4 vCPUs (Intel Xeon), summing to 8.3 min.", "r²SCAN single point, 22 runs (spin-polarised): from 26 s (36 atoms, 75 k-points, light settings) to 5.9 min (36 atoms, 96 k-points) on 16 vCPUs, summing to 43 min.", "r²SCAN relaxation, 8 runs (spin-polarised): from 2.1 min (18 atoms, 72 k-points, 11 steps) to 14 min (36 atoms, 48 k-points, 8 steps) on 16 vCPUs, summing to 40 min.", "r²SCAN single point with band energies, 4 runs (18 atoms, spin-polarised): from 45 s (75 k-points, bands at 19 k-points) to 1.8 min (192 k-points, bands at 80 k-points) on 16 vCPUs (Intel Xeon), summing to 4.9 min.", "r²SCAN+SOC single point with band energies, 2 runs (18 atoms, 75 k-points): 4.3 min (bands at 19 k-points) and 15 min (with a search for the band edges over many further k-points) on 16 vCPUs.", "Together these used 29 vCPU-hours."]}}